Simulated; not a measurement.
{"formula": "C6H4N2O7", "space_group": "P2_1", "property": "band gap under pressure", "method": {"name": "r²SCAN+rVV10, from cells of slightly less and more volume with the shape and atoms relaxed, at 0 K", "program": "dft", "known_error": "In our tests of r²SCAN on nine mostly stiff crystals without moments, the gap's dE/d ln V was on average 1.0 eV from the measured one and its dE/dP 7 meV per GPa, though a soft crystal's error per GPa can be many times that."}, "notes": ["Its molecules, chains or layers are only weakly bound to one another, so the modulus, and any slope per GPa, is rough.", "The remaining notes are on the crystal's structure and ground state.", "In a crystal of molecules, the gap in r²SCAN+rVV10 was typically 35 to 45% narrower than by G₀W₀ in our tests."], "structure": {"cell": {"a": 6.384, "b": 4.774, "c": 11.51, "beta": 92.25}, "sites": [["C", "2a", 0.0629, 0, 0.3616], ["C", "2a", 0.0872, 0.3757, 0.2128], ["C", "2a", 0.115, 0.7987, 0.8305], ["C", "2a", 0.1346, 0.433, 0.6822], ["C", "2a", 0.1761, 0.2243, 0.3102], ["C", "2a", 0.2229, 0.5714, 0.7781], ["H", "2a", 0.2211, 0.2643, 0.6436], ["H", "2a", 0.2843, 0.9129, 0.4694], ["H", "2a", 0.3284, 0.595, 0.2084], ["H", "2a", 0.4441, 0.5915, 0.8901], ["O", "2a", 0.1291, 0.1485, 0.9684], ["O", "2a", 0.1404, 0.8474, 0.4491], ["O", "2a", 0.19, 0.5791, 0.1647], ["O", "2a", 0.3866, 0.8574, 0.9645], ["O", "2a", 0.408, 0.4828, 0.8174], ["O", "2a", 0.456, 0.1627, 0.4383], ["O", "2a", 0.4738, 0.4967, 0.3131], ["N", "2a", 0.2115, 0.9443, 0.926], ["N", "2a", 0.3746, 0.2967, 0.3554]], "relaxed_in": "r²SCAN+rVV10", "starting_structure": "a measured one from the Crystallography Open Database"}, "values": {"gap_slope_with_pressure_meV_per_GPa": -56.4, "gap_slope_with_log_volume_eV": 1.13, "least_direct_gap_slope_with_log_volume_eV": 1.16, "hydrostatic_bulk_modulus_GPa": 20.0}, "ground_state": {"method": "r²SCAN+rVV10", "program": "dft", "energy_above_hull_meV_per_atom": 500, "band_gap_eV": 2.32, "magnetic_order": "none"}, "notes_on_the_results": {"notes": ["With 2% less and more volume (steps of 0.02 in ln V), and the shape and atoms relaxed, the pressure changes by +0.43 and −0.37 GPa, which is a bulk modulus of 20.0 GPa. Each 1% of volume changes a by 0.22%, b by 0.37% and c by 0.42%, and the angles too.", "The r²SCAN+rVV10 gap changes by −23 meV when squeezed and by +22 meV when stretched, so dE/d ln V is 1.13 eV and dE/dP is −56.4 meV per GPa.", "The least direct gap changes by −24 meV when squeezed and by +23 meV when stretched, so its dE/d ln V is 1.16 eV and its dE/dP is −58.1 meV per GPa."]}, "run_times": {"this_property": ["r²SCAN+rVV10 relaxation in a fixed cell, 9 runs (38 atoms, 120 k-points): from 13 s (1 step) to 93 s (7 steps) on 16 vCPUs, summing to 7.1 min.", "r²SCAN+rVV10 single point with band energies, 3 runs (38 atoms, 24 k-points, bands at 48 k-points): 13 to 24 s each on 16 vCPUs, summing to 54 s.", "Together these used 2.1 vCPU-hours."]}}